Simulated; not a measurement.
{"formula": "Rb5LiNiSi2O8", "space_group": "C2/c", "property": "Bader charges", "method": {"name": "r²SCAN+U (U = 2.4 eV on Ni), with Bader's analysis of the density", "program": "our DFT code", "known_error": "In our tests on over 100 crystals, our DFT code's and VASP's mean charges of an element differed by 0.01 e in the median, and by about 0.3 e at most, in perchlorates, where our DFT code's match a calculation with all the electrons."}, "notes": ["Sites are numbered by element in the order of the structure's list, and are given only where an element's atoms differ by 0.05 e or more.", "A Bader charge is not an oxidation state: in a salt it's usually smaller, and in an alloy it also counts how the atoms share the space.", "Our own script averages the atoms' charges, and gives any maximum of the density on a bond between two like atoms of a non-metal or metalloid to those atoms.", "The remaining notes are on the crystal's structure and ground state.", "In a compound of low-spin Fe, Co or Ni without moments, the gap in r²SCAN+U can be too wide as well as too narrow."], "structure": {"cell": {"a": 8.6, "b": 10.26, "c": 13.777, "beta": 101.47}, "sites": [["Rb", "4e", 0, 0.1323, 0.25], ["Rb", "8f", 0.1065, 0.352, 0.5723], ["Rb", "8f", 0.2251, 0.1839, 0.85], ["Li", "4e", 0, 0.4583, 0.25], ["Ni", "4a", 0, 0, 0], ["Si", "8f", 0.2484, 0.4692, 0.3694], ["O", "8f", 0.0694, 0.0898, 0.6211], ["O", "8f", 0.1115, 0.3598, 0.3671], ["O", "8f", 0.1953, 0.4438, 0.77], ["O", "8f", 0.216, 0.0562, 0.0269]], "relaxed_in": "r²SCAN+U (U = 2.4 eV on Ni)", "starting_structure": "a measured one from the Crystallography Open Database"}, "values": {"mean_charges_e": {"Rb": 0.86, "Li": 0.88, "Ni": 0.96, "Si": 3.27, "O": -1.58}, "charges_of_unlike_sites_e": {"O1": -1.5, "O2": -1.67, "O3": -1.66, "O4": -1.5}, "mean_basin_volumes_Å3": {"Rb": 26.2, "Li": 3.0, "Ni": 15.3, "Si": 2.9, "O": 17.9}}, "ground_state": {"method": "r²SCAN+U", "program": "our DFT code", "energy_above_hull_meV_per_atom": 19, "magnetic_order": "none"}, "run_times": {"this_property": ["Our DFT code, r²SCAN+U single point with Bader charges (34 atoms, 72 k-points): 34 s on 16 vCPUs (AMD EPYC)."]}}